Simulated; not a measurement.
{"formula": "La4O3N", "space_group": "Cmmm", "property": "relaxed structure and formation energy", "method": {"name": "r²SCAN", "program": "dft", "known_error": "On oxides and halides in our tests, it missed measured formation enthalpies by 0.07 eV per atom and volumes by 1% on average. Its competing phases and elements may have used one too. Put on one zero, their energies agreed within 0.13 meV per atom in nine of ten, but about one magnetic run in fifty ended in another state."}, "notes": ["A learned potential took the relaxation's first steps, and DFT finished it. No distortion of lower symmetry was looked for, except any that an order of spins or orbitals brings, so the crystal may be unstable against one.", "The hull is built from a list of measured and predicted phases of these elements, in the same method. Most of those were relaxed by a learned potential and then loosely by DFT, which in a few left the potential's cell as it was.", "The states at the Fermi level are averaged over about 0.1 eV.", "A label such as La1 counts that element's sites, in the structure's order.", "The formation energy is relative to double hcp La, O₂ molecules and N₂ molecules."], "caution": "Some of these results are doubtful; see the notes after them.", "structure": {"cell": {"a": 7.335, "b": 10.356, "c": 3.666}, "sites": [["La", "4g", 0.2465, 0, 0], ["La", "4j", 0, 0.2476, 0.5], ["O", "2c", 0.5, 0, 0.5], ["O", "4e", 0.25, 0.25, 0], ["N", "2d", 0, 0, 0.5]], "relaxed_in": "r²SCAN", "before_relaxation": {"source": "a guess, made by putting other elements into another crystal's structure, and relaxing or resizing it with learned potentials", "space_group": "Cmmm", "cell": {"a": 7.32, "b": 10.341, "c": 3.666}, "sites": [["La", "4g", 0.2461, 0, 0], ["La", "4j", 0, 0.2475, 0.5], ["O", "2c", 0.5, 0, 0.5], ["O", "4e", 0.25, 0.25, 0], ["N", "2d", 0, 0, 0.5]]}}, "values": {"formation_energy_eV_per_atom": -2.724, "energy_above_hull_meV_per_atom": 3, "cohesive_energy_eV_per_atom": 6.35, "band_gap_eV": 0.0, "states_at_fermi_level_per_eV_per_atom": 0.38, "unenhanced_sommerfeld_coefficient_mJ_per_K2_per_mol_of_atoms": 0.89, "density_g_per_cm3": 7.36, "volume_Å3_per_atom": 17.41, "magnetic_order": "none", "dimensions_of_bonding": 3, "is_polar": false, "nearest_neighbours_Å": {"La–N": 2.56, "La–O": 2.59}, "neighbours": {"La1": "2 N at 2.57 Å and 4 O (2 at 2.59 and 2 at 2.61 Å) [LaN₂O₄ octahedron]", "La2": "1 N at 2.56 Å and 5 O (4 at 2.59 and 1 at 2.61 Å) [LaNO₅ octahedron]", "O1": "6 La at 2.61 Å", "O2": "6 La at 2.59 Å", "N": "6 La (2 at 2.56 and 4 at 2.57 Å)"}, "shortest_distances_of_other_pairs_Å": {"La–La": 3.62}, "lowest_mixture_of_other_formulas": [{"formula": "La3O2N", "space_group": "Fddd", "share_of_atoms": 0.75, "formation_energy_eV_per_atom": -2.613, "structure_is_by_analogy": true}, {"formula": "La2O3", "space_group": "P-3m1", "share_of_atoms": 0.208, "formation_energy_eV_per_atom": -3.683, "structure_is_from": "the Materials Project"}, {"formula": "La", "share_of_atoms": 0.042}], "energy_above_that_mixture_meV_per_atom": 3}, "notes_on_the_results": {"notes": ["Through its 4 O and 2 N, La1 shares edges with 12 La, and corners with 6 La (La–N/O–La 180°). Through its 5 O and 1 N, La2 shares edges with 12 La, and corners with 6 La (La–N/O–La 180°).", "Learned potentials relaxed some other structures of this formula and put them higher, and DFT didn't calculate them, so one may still be lower. The nearest is in space group Pm-3m, and is estimated to lie about 15 meV per atom higher.", "The relaxed crystal is itself among the listed phases, one built by analogy with a form of La₄CO₃.", "No lower state came from starting with parallel spins."]}, "run_times": {"relaxation_and_ground_state": ["The learned potential PET-MAD, first guess at the structure, which DFT may not use (8 atoms): 12 s on 4 vCPUs (AMD EPYC).", "r²SCAN single point, 5 runs (8 atoms): from 10 s (240 k-points, light settings) to 15 s (240 k-points, spin-polarised, light settings) on 4 vCPUs (AMD EPYC), summing to 65 s.", "r²SCAN relaxation (8 atoms, 250 k-points, 4 steps): 10 s on 16 vCPUs (AMD EPYC).", "r²SCAN single point with band energies (8 atoms, 324 k-points, bands at 272 k-points): 13 s on 16 vCPUs (AMD EPYC).", "Together these used 11 vCPU-minutes."]}}